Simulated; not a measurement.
{"formula": "Ba5Ca4", "space_group": "I4/mmm", "property": "relaxed structure and formation energy", "method": {"name": "r²SCAN", "program": "dft", "known_error": "On alloys and other crystals with few anions or none in our tests, it missed measured formation enthalpies by 0.05 eV per atom and volumes by 1.5% on average. Its competing phases and elements may have used any of our builds. Put on one zero, their energies agreed within 0.13 meV per atom in nine of ten, but about one magnetic run in fifty ended in another state."}, "notes": ["A learned potential took the relaxation's first steps, and DFT finished it. No distortion of lower symmetry was looked for, except any that an order of spins or orbitals brings, so the crystal may be unstable against one.", "The hull is built from a list of measured and predicted phases of these elements, in the same method. Most of those were relaxed by a learned potential and then loosely by DFT, which in a few left the potential's cell as it was.", "The states at the Fermi level are averaged over about 0.1 eV.", "A label such as Ba1 counts that element's sites, in the structure's order.", "The formation energy is relative to bcc Ba and fcc Ca.", "Our list of phases has no other structure of this formula, so none was compared."], "caution": "Some of these results are doubtful; see the notes after them.", "values": {"formation_energy_eV_per_atom": 0.021, "energy_above_hull_meV_per_atom": 21, "cohesive_energy_eV_per_atom": 2.04, "band_gap_eV": 0.0, "states_at_fermi_level_per_eV_per_atom": 0.67, "unenhanced_sommerfeld_coefficient_mJ_per_K2_per_mol_of_atoms": 1.58, "density_g_per_cm3": 2.78, "volume_Å3_per_atom": 56.17, "magnetic_order": "none", "kind_of_order_is_decided_in_this_method": false, "dimensions_of_bonding": 3, "is_polar": false, "nearest_neighbours_Å": {"Ca–Ca": 3.92, "Ba–Ca": 4.1}, "neighbours": {"Ba1": "8 Ca at 4.31 Å and 6 Ba (4 at 4.69 and 2 at 4.79 Å)", "Ba2": "6 Ca (4 at 4.10 and 2 at 4.73 Å) and 7 Ba (4 at 4.36, 1 at 4.69 and 2 at 4.79 Å)", "Ca": "2 Ca at 3.92 Å and 8 Ba (4 at 4.10, 2 at 4.31 and 2 at 4.73 Å)"}, "lowest_mixture_of_other_formulas": [{"formula": "Ba", "share_of_atoms": 0.556}, {"formula": "Ca", "share_of_atoms": 0.444}], "energy_above_that_mixture_meV_per_atom": 21}, "structure": {"cell": {"a": 14.534, "c": 4.786}, "sites": [["Ba", "2a", 0, 0, 0], ["Ba", "8i", 0.3224, 0, 0], ["Ca", "8h", 0.3255, 0.3255, 0]], "relaxed_in": "r²SCAN", "before_relaxation": {"source": "a calculated one from the Alexandria database", "space_group": "I4/mmm", "cell": {"a": 14.155, "c": 4.791}, "sites": [["Ba", "2a", 0, 0, 0], ["Ba", "8i", 0.3245, 0, 0], ["Ca", "8h", 0.3264, 0.3264, 0]]}}, "notes_on_the_results": {"notes": ["The relaxed crystal is itself among the listed phases, one from Alexandria.", "The magnetic order is undecided, since the lowest states are too close to rank with confidence. One of them has a net moment of 0.4 μB per formula unit, and the values are for another. No moments are counted, by the atomic spheres and the net moment, but the run that gives its energy is spin-polarised, which the real crystal may not be. Its spin density's absolute value adds up to 0.48 μB per atom. Other results here may be for a state without spin. A rougher run with a net moment of 1 μB held in the primitive cell lay 13.6 meV per atom lower, so a state with moments probably lies lower. In the run that had moments, the largest on an atom was 0.06 μB.", "This is the lowest state found from seven collinear starts. The list's distances and energies, per magnetic atom, are from rougher runs with fewer k-points, on the structure relaxed from parallel spins. With the two compared states relaxed and with the full k-points, this state lies 1.7 meV per magnetic atom below the state that is the list's zero. The atoms that count as magnetic here are 4/5 of the Ba.", "In its magnetic order, a distortion strains the crystal by up to 1.1% and shifts atoms by up to 0.03 Å, which is averaged out in the structure that is given."]}, "run_times": {"relaxation_and_ground_state": ["The learned potential PET-MAD, first guess at the structure, which DFT may not use (9 atoms): 15 s on 4 vCPUs (AMD EPYC).", "r²SCAN single point, 8 runs (9 atoms): from 11 s (81 k-points, light settings) to 74 s (24 k-points, spin-polarised) on 4 vCPUs (AMD EPYC), summing to 6.3 min.", "r²SCAN single point, 3 runs (18 atoms, spin-polarised, light settings): from 18 s (40 k-points) to 99 s (48 k-points) on 16 vCPUs (AMD EPYC), summing to 2.4 min.", "r²SCAN relaxation, 5 runs (9 atoms): from 9 s (180 k-points, 2 steps) to 2.2 min (180 k-points, spin-polarised, 6 steps) on 16 vCPUs (AMD EPYC), summing to 3.9 min.", "r²SCAN single point with band energies, 3 runs (9 atoms, bands at 119 k-points): from 16 s (96 k-points) to 66 s (180 k-points, spin-polarised) on 16 vCPUs (AMD EPYC), summing to 1.7 min.", "Together these used 2.6 vCPU-hours."]}}